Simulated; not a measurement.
{"property": "migration barrier of a dopant or an impurity", "host": "CoSi2", "host_structure": "fluorite-type", "guest": "P", "defect": "P on a site of Si, paired with a vacancy of Si", "definition": "The highest point of the lowest path that was found on which the guest can travel without end in at least one direction, counted from the defect's lowest form (a form is a relaxed local minimum). As for diffusion in equilibrium, the path needn't pass through that form, though a guest that starts there has to get out of it first. Only paths on which the vacancy stays within 3.8 Å of the guest's site count, so the path has any way that the vacancy needs round the guest as well as their exchange. At most one host atom may be on a site of another element, and it has to stay near the guest. It leaves out the energy to form the vacancy.", "method": "Plane-wave PAW DFT in our DFT code, on the host's r²SCAN lattice, with the supercell fixed and all atoms free. Forms were relaxed from many starts and joined by climbing-image elastic bands, in r²SCAN at 420 eV, in 96 sites with 2×2×2 k-points. In all it took 15 relaxations and 14 bands in r²SCAN. r²SCAN's barrier is from single points on the deciding structures, at 520 eV with 5×5×5 k-points. It has no spin polarisation. There is no zero-point, thermal, spin–orbit or added dispersion term.", "known_errors": "r²SCAN missed 10 measured activation energies of solutes in Cu and Al by 0.23 eV on average (at worst 0.56 too low). No other host was checked. The search can miss a lower form or path. A second one, with other random starts and twice the effort, moved 3 of 97 barriers by over 0.1 eV. VASP, on the same structures, came within 0.02 eV of 18 r²SCAN barriers of closed-shell defects in hosts with a gap, on average, and 0.11 at worst.", "migration_barrier_eV": {"r2SCAN": 2.28}, "r2SCAN_barrier_is_for_travel": "in all three dimensions", "highest_hop_in_which_the_guest_moves": {"top_over_the_lowest_form_eV": {"r2SCAN": 2.28}, "top_over_its_own_lower_end_in_r2SCAN_as_relaxed_eV": 2.22}, "directions": {"about": "These are r²SCAN's as relaxed, and those by extent count from form A. Directions and planes are in the conventional cell, and stand for their equivalents, which together may span more dimensions than one path does. All but the lowest had a lighter search, and so are upper bounds.", "r2SCAN_barriers_by_extent_of_travel_eV": {"in all three dimensions": 2.22}}, "path": {"about": "Structures and energies here are r²SCAN's as relaxed, before the final single points, and energies count from form A. A letter stands for all of a form's copies by symmetry, and a hop may be taken either way. Up to five of the lowest forms are listed, with those on the path. Other atoms than those named may lie well off their sites.", "forms": {"A": {"r2SCAN_energy_eV": 0.0, "is": "P on a site of Si, with a site of Si empty 2.7 Å from its own. Nearest to the guest are 4 Co at 2.21 to 2.23 Å and 5 Si at 2.67 Å."}, "B": {"r2SCAN_energy_eV": 0.31, "is": "P on a site of Si, with a site of Si empty 3.8 Å from its own. Nearest to the guest are 4 Co at 2.23 to 2.28 Å and 6 Si at 2.64 to 2.73 Å."}, "C": {"r2SCAN_energy_eV": 0.99, "is": "P on a site of Si, with a site of Co empty 2.3 Å from its own, and a host atom on another element's site. Nearest to the guest are 4 Co at 2.20 to 2.36 Å and 4 Si at 2.68 to 2.72 Å."}, "D": {"r2SCAN_energy_eV": 1.13, "is": "P on a site of Si, with a site of Co empty 2.3 Å from its own, and a host atom on another element's site. Nearest to the guest are 3 Co at 2.19 to 2.20 Å and 6 Si at 2.65 to 2.72 Å."}, "E": {"r2SCAN_energy_eV": 2.21, "is": "P on a site of Co, with a site of Si empty 2.3 Å from its own, and a host atom on another element's site. Nearest to the guest are 1 Co at 2.20 Å and 6 Si at 2.34 to 2.52 Å."}}, "hops": [{"hop": 1, "between": ["A", "B"], "largest_moves": "Si by 2.8 Å", "r2SCAN_energies_along_it_eV": [0.0, 0.26, 0.93, 1.78, 1.97, 1.69, 1.19, 0.56, 0.31]}, {"hop": 2, "between": ["A", "A"], "largest_moves": "P by 2.7 Å", "r2SCAN_energies_along_it_eV": [0.0, 0.27, 1.07, 1.97, 2.22, 1.98, 1.08, 0.27, 0.0], "is_the_highest": true}], "a_sequence_of_hops_that_repeats": [1, 1, 2], "at_the_highest_saddle": "Nearest to the guest are 2 Co at 2.08 Å and 2 Co at 2.40 Å."}, "r2SCAN_as_relaxed_by_sites_in_the_supercell_eV": {"96": 2.22}, "structures": {"about": "The cells are the host's r²SCAN ones. The atoms are those within 4.5 Å of the guest, in Å from it, as r²SCAN relaxed them. The saddle needn't lie beside the lowest form.", "space_group": "Fm-3m (225)", "conventional_cell_ang": [[5.315, 0.0, 0.0], [0.0, 5.315, 0.0], [0.0, 0.0, 5.315]], "supercell_ang": [[0.0, -10.63, 0.0], [-10.63, 0.0, 0.0], [0.0, 0.0, -10.63]], "lowest_form": ["P 0.00 0.00 0.00", "Co 1.19 -1.19 1.43", "Co -1.19 1.19 1.43", "Co 1.29 1.29 -1.28", "Co -1.29 -1.29 -1.28", "Si -0.01 -2.67 0.04", "Si 2.67 0.01 0.05", "Si 0.01 2.67 0.05", "Si -2.67 -0.01 0.04", "Si 0.00 0.00 -2.67", "Si 2.59 -2.59 0.08", "Si -2.59 2.59 0.08", "Si 2.65 0.00 -2.62", "Si 0.00 -2.65 -2.63", "Si 0.00 2.65 -2.62", "Si -2.65 0.00 -2.63", "Si 2.65 2.66 0.02", "Si -2.66 -2.65 0.02", "Si 2.70 0.00 2.68", "Si 0.00 -2.70 2.68", "Si -0.01 2.70 2.68", "Si -2.70 0.01 2.68", "Co -1.22 -1.21 3.89", "Co 1.21 1.22 3.89", "Co 3.96 -1.32 -1.28", "Co 1.32 -3.96 -1.28", "Co -1.33 3.96 -1.28", "Co -3.96 1.32 -1.28", "Co 1.33 -1.33 -3.95", "Co -1.34 1.34 -3.95", "Co -1.34 -4.00 1.35", "Co 4.00 1.34 1.35", "Co -4.00 -1.33 1.35", "Co 1.33 4.00 1.35"], "highest_saddle": ["P 0.00 0.00 0.00", "Co 0.93 -1.86 0.00", "Co -1.86 0.93 0.00", "Co 0.66 0.66 -2.22", "Co 0.66 0.66 2.22", "Si 2.36 -0.50 -1.27", "Si -0.50 2.36 1.27", "Si -0.50 2.36 -1.27", "Si 2.36 -0.50 1.27", "Si 2.20 2.20 -1.28", "Si 2.20 2.20 1.28", "Si -0.43 -3.16 -1.32", "Si -3.16 -0.43 1.32", "Si -0.43 -3.16 1.32", "Si -3.16 -0.43 -1.32", "Co -1.67 -1.67 -2.57", "Co -1.67 -1.67 2.57", "Co 0.89 3.61 0.00", "Co 3.61 0.90 0.00", "Si -0.43 -0.43 -4.00", "Si -0.43 -0.43 4.00", "Si 2.26 -3.15 -1.35", "Si -3.15 2.26 1.35", "Si -3.15 2.26 -1.35", "Si 2.26 -3.15 1.35", "Si 2.16 -0.43 -3.87", "Si -0.43 2.16 -3.87", "Si -0.43 2.16 3.87", "Si 2.16 -0.43 3.87"]}, "warnings_in_any_run_including_those_set_aside": {"cutoff_below_recommended": "The cutoff of 420 eV is below the recommended 500 eV.", "neb_end_point": "The last end point is at least 0.988 eV higher than another geometry on the same side of the energy maximum, so the barrier from this end point is underestimated."}, "run_times": ["a stretch of the search, which is many r²SCAN relaxations and elastic bands, in our DFT code, 2 runs (95 atoms): 1,946 to 2,691 s each on 16 vCPUs (AMD EPYC).", "r²SCAN single point, at the higher cutoff and on the finer mesh, in our DFT code, 3 runs (95 atoms): 323 to 342 s each on 16 vCPUs (AMD EPYC)."]}